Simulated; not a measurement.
{"formula": "Y3ScO6", "space_group": "Cmc2_1", "property": "point defect", "of": {"defect": "interstitial H"}, "method": {"name": "DD-RSH-CAM supercell at one k-point, with the atoms held where r²SCAN left them after a search in PBEsol, and corrected for its size", "program": "VASP 6.6.1, with our DFT code for the band gap and the permittivities, and pydefect 0.10.1 for the correction", "known_error": "Hydrogen's levels were 0.13 eV from measured ones on average in eight semiconductors, though in wide gaps it came out deep where a shallow state is also seen."}, "notes": ["Charges from +1 to −1 were calculated, in a supercell of 80 atoms whose images lie 10.5 Å apart. There, at one mean-value k-point, away from Γ, VASP relaxed eleven defect structures with PBEsol, and then, with r²SCAN, the best at each charge that the defect held. A relaxation stops, often at its first step in the second functional, once it is predicted to gain under 4 meV more in the first or 8 meV in the second, and that gain is counted. One that runs out of steps may have up to 50 meV left. The size correction (after Kumagai and Oba) uses a static permittivity of 14.4 to 17.9 by axis.", "VASP then ran DD-RSH-CAM on four of the defect's structures and on the perfect cell, with the atoms held. Those are the states that were stable in r²SCAN or might become so, and the hybrid hasn't tested any other charge. The valence-band top is the perfect cell's highest level, moved by r²SCAN's step from its k-point to the true top, and the gap of 6.8 eV is DD-RSH-CAM's by our DFT code. DD-RSH-CAM's share of exact exchange falls from 100% at short range to 25% at long range, which is the inverse of the crystal's electronic permittivity, and is half way between at 0.3 Å.", "Only its likeliest places were calculated, so a lower one may have been missed. Only the nearest neighbours are listed, so longer bonds may be left out.", "In our tests on nine oxides of Zn, Cd or main-group metals, DD-RSH-CAM's gap was always wider than the measured one, by 0.7 eV on average. So this gap may be too wide, and levels may lie nearer one edge or both than is given.", "The remaining notes are on the crystal's structure and ground state.", "The gap in r²SCAN is typically 20 to 30% too narrow, by our tests."], "caution": "The crystal's structure or ground state is in some doubt; see the notes after the results.", "structure": {"cell": {"a": 8.909, "b": 10.938, "c": 5.533}, "sites": [["Y", "4a", 0, 0.1028, 0], ["Y", "8b", 0.1998, 0.3874, 0.053], ["Sc", "4a", 0, 0.3388, 0.57], ["O", "4a", 0, 0.2775, 0.2254], ["O", "4a", 0, 0.4825, 0.8346], ["O", "8b", 0.1557, 0.2477, 0.7494], ["O", "8b", 0.1608, 0.0147, 0.2743]], "relaxed_in": "r²SCAN", "starting_structure": "a calculated one from the Alexandria database"}, "values": {"host_band_gap_eV": 6.78, "stable_charges": [1, -1], "transition_levels": [{"charges": "+1/-1", "above_valence_band_eV": 4.35, "below_conduction_band_eV": 2.43}]}, "ground_state": {"method": "r²SCAN", "program": "our DFT code", "energy_above_hull_meV_per_atom": 66, "magnetic_order": "none"}, "notes_on_the_results": {"notes": ["As the Fermi level rises through the gap, the defect's charge goes from +1 to −1. (+1/−1) lies 4.35 eV above the valence-band top and 2.43 eV below the conduction-band bottom. It takes more than one electron at once (negative U), and there the charge 0 lies 1.69 eV higher.", "Counting from the valence-band top, the study from r²SCAN's energies, in HSE06's gap of 5.4 eV, has (+1/−1) at 3.35 eV. That puts (+1/−1) 2.04 eV below HSE06's conduction-band bottom.", "At a charge of +1, it has 1 O at 1.02 Å. At a charge of −1, it has 1 Sc at 1.88 Å, 2 Y at 2.19 Å and 1 O at 2.25 Å.", "The remaining notes are on the crystal's structure and ground state.", "The crystal lies 66 meV per atom above another structure of this formula, one built by analogy with a form of Ho₃ScO₆, in space group R-3."]}, "run_times": {"this_property": ["Our DFT code, r²SCAN DFPT permittivity and Born charges with their ground state (20 atoms, 36 k-points, further k-points of its own for the field's response): 12 s on 16 vCPUs (AMD EPYC).", "Our DFT code, RPA@r²SCAN dielectric matrix at one q-point with its ground state (20 atoms, 2 k-points, 1,125 empty bands, 150 eV screening cutoff): 34 s on 16 vCPUs (AMD EPYC).", "Our DFT code, DD-RSH-CAM single point (20 atoms, 36 k-points): 89 s on 16 vCPUs (AMD EPYC).", "Our DFT code, DD-RSH-CAM's screened stand-in single point with band energies (20 atoms, 36 k-points, bands at 3 k-points): 1.9 min on 16 vCPUs (AMD EPYC).", "Our DFT code, r²SCAN single point (20 atoms, 36 k-points): 12 s on 4 vCPUs (AMD EPYC).", "Our DFT code, HSE06 single point with band energies (20 atoms, 36 k-points, bands at 3 k-points): 87 s on 16 vCPUs (AMD EPYC).", "Our DFT code, r²SCAN single point with band energies (20 atoms, 64 k-points, bands at 4 k-points): 14 s on 4 vCPUs (AMD EPYC).", "Our DFT code, r²SCAN DFPT Γ-point phonons, permittivity and Born charges with their ground state (20 atoms, 36 k-points, further k-points of its own for the field's response): 52 s on 16 vCPUs (AMD EPYC).", "pydefect, finite-size charge corrections, 23 runs: 2 to 5 s each on 4 vCPUs, summing to 55 s.", "Its runs, timed or not, include those on the perfect crystal, and the semilocal search for the defect's structures."]}}